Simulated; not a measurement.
{"formula": "Sr2GaVO6", "space_group": "Fm-3m", "property": "electronic permittivity and Born charges", "method": {"name": "HSE06 perturbation theory, with the ions held, on the structure from r²SCAN", "program": "dft", "known_error": "In our tests of HSE06 on 19 crystals without moments, the electronic permittivity was typically 2% from the measured one, and at worst 35% too low."}, "notes": ["The indices and the reflectance, at normal incidence, hold well below the gap and above the vibrations, and the polarisability is by Clausius and Mossotti's relation.", "Tensors have x along a and y in the plane of a and b, and a Born tensor is that of the atom at its site's listed position, with a row for each direction of the field.", "The structure's stability wasn't tested in HSE06.", "The remaining notes are on the crystal's structure and ground state.", "The gap in r²SCAN is typically 20 to 30% too narrow, by our tests."], "values": {"electronic_permittivity": 5.1, "refractive_index": 2.26, "principal_refractive_indices": [2.258, 2.258, 2.258], "birefringence": 0.0, "reflectance_below_the_gap": 0.149, "electronic_polarisability_Å3_per_formula_unit": 15.7, "electronic_permittivity_tensor": [[5.1, 0, 0], [0, 5.1, 0], [0, 0, 5.1]], "born_charges_e": [{"site": "Sr", "mean": 2.56}, {"site": "Ga", "mean": 4.87}, {"site": "V", "mean": 7.24}, {"site": "O", "mean": -2.87, "tensor": [[-4.75, 0, 0], [0, -1.93, 0], [0, 0, -1.93]]}]}, "structure": {"cell": {"a": 7.692}, "sites": [["Sr", "8c", 0.25, 0.25, 0.25], ["Ga", "4a", 0, 0, 0], ["V", "4b", 0.5, 0.5, 0.5], ["O", "24e", 0.2562, 0, 0]], "relaxed_in": "r²SCAN", "starting_structure": "a calculated one from the Open Quantum Materials Database"}, "ground_state": {"method": "r²SCAN", "program": "dft", "energy_above_hull_meV_per_atom": 94, "magnetic_order": "none"}, "run_times": {"this_property": ["HSE06 single point (10 atoms, 4×4×4 k-mesh): 6 s on 16 vCPUs (AMD EPYC).", "HSE06 DFPT permittivity and Born charges with their ground state (10 atoms, 4×4×4 k-mesh, further k-points of its own for the field's response): 37 s on 16 vCPUs (Intel Xeon).", "Together these used 11 vCPU-minutes."]}}